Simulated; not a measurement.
{"formula": "Y2MnO2Se2", "space_group": "P-4m2", "property": "electric field gradients and quadrupole couplings", "method": {"name": "r²SCAN", "program": "dft", "known_error": "In our tests on 74 crystals, none a known magnet or with a U, 83 quadrupole couplings lay typically 10% from the measured ones, but small ones can be far off, and in four salts with nearly degenerate d orbitals Fe's Mössbauer splittings were mostly 1.6 to 3 times too large."}, "notes": ["The gradients are for atoms at rest. Vzz is the tensor's principal value of largest size. A coupling is the size of eQVzz/h, for the isotope's tabulated quadrupole moment Q (Stone, IAEA, INDC(NDS)-0833, 2021). A site's number counts its element's sites in the structure's order.", "The gradients are those of the magnetic state, whose order, uneven filling of the orbitals or slight distortion can give a site a gradient or an asymmetry that the structure's symmetry forbids. Where it makes a site's atoms differ, the largest is given. An NQR line leaves out the hyperfine field of that order, which would split it.", "The remaining notes are on the crystal's structure and ground state.", "r²SCAN can choose the wrong magnetic order, or give one to a crystal that really has none."], "caution": "The crystal's structure or ground state is in some doubt; see the notes after the results.", "structure": {"cell": {"a": 3.857, "c": 8.95}, "sites": [["Y", "2g", 0, 0.5, 0.3753], ["Mn", "1a", 0, 0, 0], ["O", "1c", 0.5, 0.5, 0.5], ["O", "1d", 0, 0, 0.5], ["Se", "2g", 0, 0.5, 0.8184]], "relaxed_in": "r²SCAN", "starting_structure": "a guess, made by putting other elements into another crystal's structure, and relaxing or resizing it with learned potentials"}, "values": {"sites": {"Y": {"Vzz_1e21_V_per_m2": 7.23, "asymmetry": 0.14}, "Mn": {"Vzz_1e21_V_per_m2": -1.62, "asymmetry": 0.0, "Vzz_axis": "along c", "isotope": "55Mn", "quadrupole_coupling_size_MHz": 12.9, "highest_NQR_line_MHz": 3.87}, "O1": {"Vzz_1e21_V_per_m2": 0.95, "asymmetry": 0.0, "isotope": "17O", "quadrupole_coupling_size_MHz": 0.586, "highest_NQR_line_MHz": 0.176}, "O2": {"Vzz_1e21_V_per_m2": 1.28, "asymmetry": 0.0, "isotope": "17O", "quadrupole_coupling_size_MHz": 0.793, "highest_NQR_line_MHz": 0.238}, "Se": {"Vzz_1e21_V_per_m2": 8.32, "asymmetry": 0.71}}}, "ground_state": {"method": "r²SCAN", "program": "dft", "energy_above_hull_meV_per_atom": 17, "magnetic_order": "antiferromagnetic"}, "notes_on_the_results": {"notes": ["By Löwdin's projections, Mn's d orbitals hold 5.40 electrons, and dxy + dx²−y² − (dxz + dyz)/2 − dz² is −0.03, with z along the axis of Vzz. These counts move charge from anions to cations, so they compare only between sites with like neighbours, and to about 0.03 electron. A positive imbalance makes Vzz more positive, but uneven p orbitals, which aren't counted, often outweigh it.", "The remaining notes are on the crystal's structure and ground state.", "Learned potentials relaxed some other structures of this formula and put them higher, and DFT didn't calculate them, so one may still be lower.", "Without a U, the gap in r²SCAN of a compound with moments on an open d shell can be several times too narrow."]}, "run_times": {"this_property": ["r²SCAN single point with electric field gradients (14 atoms, 147 k-points, spin-polarised): 35 s on 4 vCPUs (AMD EPYC).", "r²SCAN single point (14 atoms, 147 k-points, spin-polarised): 36 s on 4 vCPUs (AMD EPYC).", "Together these used 4.7 vCPU-minutes."]}}